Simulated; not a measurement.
{"formula": "Ca2AgWO6", "space_group": "P2_1/c", "property": "band gap", "method": {"name": "HSE06, without phonons or spin–orbit coupling, but for the values that name the coupling", "program": "dft", "known_error": "We have no test on such magnets, and in our tests on 44 magnetic insulators of 3d metals HSE06 missed the measured gap by 0.7 eV on average."}, "notes": ["Whether the gap is direct is judged in the zone of the magnetic cell, which is twice as large as the crystal's primitive cell and folds its bands.", "That is with the moments along c, and is only an estimate, since a magnet's band edges may be other states in the two methods.", "The remaining notes are on the crystal's structure and ground state.", "r²SCAN can choose the wrong magnetic order, or give one to a crystal that really has none."], "caution": "The crystal's structure or ground state is in some doubt; see the notes after the results.", "values": {"band_gap_eV": 1.53, "gap_type": "indirect", "least_direct_gap_eV": 1.6, "band_gap_with_spin_orbit_eV": 1.51, "sizes_of_the_largest_moments_within_atomic_spheres_μB": {"Ag": 0.48, "O": 0.12}}, "structure": {"cell": {"a": 5.573, "b": 5.919, "c": 9.352, "beta": 125.61}, "sites": [["Ag", "2a", 0, 0, 0], ["Ca", "4e", 0.2324, 0.0663, 0.7465], ["W", "2d", 0.5, 0, 0.5], ["O", "4e", 0.1633, 0.1629, 0.4503], ["O", "4e", 0.2802, 0.7258, 0.4327], ["O", "4e", 0.3761, 0.0532, 0.2604]], "relaxed_in": "r²SCAN", "starting_structure": "a calculated one from the Materials Project"}, "ground_state": {"method": "r²SCAN", "program": "dft", "energy_above_hull_meV_per_atom": 77, "band_gap_eV": 0.36, "band_gap_with_spin_orbit_eV": 0.34, "magnetic_order": "antiferromagnetic"}, "notes_on_the_results": {"notes": ["The gap with spin–orbit coupling is HSE06's, less the 0.02 eV that the coupling takes from the gap in r²SCAN on this structure.", "The remaining notes are on the crystal's structure and ground state.", "Learned potentials relaxed some other structures of this formula and put them higher, and DFT didn't calculate them, so one may still be lower."]}, "run_times": {"this_property": ["HSE06 single point with band energies (40 atoms, 18 k-points, bands at 11 k-points, spin-polarised): 89 s on 32 vCPUs (AMD EPYC)."]}}